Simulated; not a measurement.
{"formula": "Ba2SrPt", "space_group": "Pnna", "property": "surface energy and work function", "of": {"face": "(0 1 0)", "terminations": ["Sr, with Ba at 0.16 Å beneath it as cut", "Ba, with Pt at 1.69 Å beneath it as cut"]}, "method": {"name": "r²SCAN on a slab", "program": "dft", "known_error": "In our r²SCAN tests, work functions were 0.2 eV too low on average and up to 0.7 (37 faces of 16 crystals), and five elements' mean surface energies within 21% of measurement; compounds' are untested."}, "notes": ["The surface stress is rough: in our test on one face of a metal, it went from 0.8 to 1.9 N/m with the mesh and the thickness.", "The cut breaks 1.9 Sr–Pt (3.04 Å) bonds per nm², for the two new faces together.", "The slab's two sides differ, so its energy and stress are their means, and any pair of numbers is in the order of the terminations.", "The slab is bare and stoichiometric. A learned potential (PET-OMat) chose its cut and starting positions, from which r²SCAN relaxed it, with its middle held. A reconstruction may have been missed, and no other thickness was tried.", "The values leave out spin–orbit coupling."], "structure": {"cell": {"a": 7.919, "b": 7.402, "c": 13.252}, "sites": [["Ba", "8e", 0.0765, 0.229, 0.0789], ["Sr", "4d", 0.6053, 0.25, 0.25], ["Pt", "4c", 0.25, 0, 0.9096]], "relaxed_in": "r²SCAN", "starting_structure": "a calculated one from the Alexandria database", "slab": {"atoms": 32, "thickness_A": 14.8, "surface_cell": {"a": 7.92, "b": 13.25, "gamma": 90.0}}}, "values": {"mean_surface_energy_J_per_m2": 0.42, "work_function_eV": [2.44, 2.27], "mean_tensile_surface_stress_averaged_over_directions_N_per_m": 0.1, "outer_atoms_move_out_from_slab_middle_A": [{"Sr": -0.22}, {"Ba": -0.2}]}, "ground_state": {"method": "r²SCAN", "program": "dft", "energy_above_hull_meV_per_atom": 0, "magnetic_order": "none"}, "notes_on_the_results": {"notes": ["Another cut of this face gives 0.41 J/m²."]}, "run_times": {"this_property": ["The learned potential PET-OMat, first guess at the structure, which DFT may not use (16 atoms): 13 s on 4 vCPUs (AMD EPYC).", "The learned potential PET-OMat, screening and relaxations of candidate slabs, 3 runs (at most 112 atoms): from 35 s (1 face) to 4.8 min (14 faces) on 16 vCPUs, summing to 6.1 min.", "r²SCAN relaxation in a fixed cell, 6 runs (cell with vacuum): from 64 s (16 atoms, 25 k-points, 5 steps) to 3.0 min (32 atoms, 15 k-points, 5 steps) on 16 vCPUs (Intel Xeon), summing to 14 min.", "r²SCAN single point, 10 runs: from 41 s (16 atoms, 56 k-points, cell with vacuum) to 3.2 min (32 atoms, 35 k-points, cell with vacuum) on 16 vCPUs (Intel Xeon), summing to 19 min.", "Together these used 11 vCPU-hours.", "These runs were for 6 cuts of its faces together."]}}